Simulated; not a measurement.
{"formula": "CuNbO3", "space_group": "C2/m", "property": "point defect", "of": {"defect": "interstitial Cu"}, "method": {"name": "HSE06 supercell at one k-point, with the atoms held where r²SCAN left them after a search in PBEsol, and corrected for its size", "program": "VASP 6.6.1, with our DFT code for the band gap and the permittivities, and pydefect 0.10.1 for the correction", "known_error": "This sort of defect wasn't checked systematically, but donors' levels deeper than 0.1 eV were 0.3 eV from measured ones on average, and anion vacancies' 0.5 eV."}, "notes": ["Charges from +3 to −1 were calculated, in a supercell of 80 atoms whose images lie 10.9 Å apart. There, at one mean-value k-point, away from Γ, VASP relaxed eleven defect structures with PBEsol, and then, with r²SCAN, the best at each charge that the defect held. A relaxation stops, often at its first step in the second functional, once it is predicted to gain under 4 meV more in the first or 8 meV in the second, and that gain is counted. One that runs out of steps may have up to 50 meV left. The size correction (after Kumagai and Oba) uses a static permittivity of 10 to 26 by axis.", "Each charge's spin was chosen in PBEsol, at a k-point that splits degenerate levels, so a higher one may be the true one. Only its likeliest places were calculated, so a lower one may have been missed. Only the nearest neighbours are listed, so longer bonds may be left out.", "The remaining notes are on the crystal's structure and ground state.", "r²SCAN binds monovalent Cu in oxides too weakly against divalent Cu and the metal, by about 0.1 eV for each Cu atom in our test against measurement. So it makes Cu₂O unstable against CuO and Cu, though the real one is stable.", "r²SCAN puts Cu's and Ag's filled d levels too high, so such a compound's gap is typically 0.8 to 1.5 eV too narrow, and can close."], "caution": "Some of these results are doubtful; see the notes after them.", "structure": {"cell": {"a": 9.545, "b": 8.549, "c": 6.746, "beta": 90.47}, "sites": [["Cu", "4g", 0, 0.1536, 0], ["Cu", "4i", 0.2184, 0, 0.2057], ["Nb", "4h", 0, 0.2015, 0.5], ["Nb", "4i", 0.2519, 0, 0.7297], ["O", "4i", 0.1287, 0, 0.4435], ["O", "4i", 0.3161, 0, 0.9803], ["O", "8j", 0.0956, 0.1636, 0.761], ["O", "8j", 0.131, 0.3381, 0.3913]], "relaxed_in": "r²SCAN", "starting_structure": "a measured one from the Crystallography Open Database"}, "values": {"host_band_gap_eV": 2.21, "stable_charges": [2, 1, 0], "further_charges_may_be_stable": true, "transition_levels": [{"charges": "+2/+1", "above_valence_band_eV": 0.13, "below_conduction_band_eV": 2.07}, {"charges": "+1/0", "above_valence_band_eV": null, "below_conduction_band_eV": null}]}, "ground_state": {"method": "r²SCAN", "program": "our DFT code", "energy_above_hull_meV_per_atom": 32, "magnetic_order": "none"}, "notes_on_the_results": {"notes": ["VASP then ran HSE06 on three of the defect's structures and on the perfect cell, with the atoms held. Those are the states that were stable in r²SCAN or might become so, and the hybrid hasn't tested any other charge. The valence-band top is the perfect cell's highest level, moved by r²SCAN's step from its k-point to the true top, and the gap of 2.2 eV is HSE06's by our DFT code.", "A carrier is widely spread in the hybrid. In so small a cell its exchange with itself and the size correction then make its level too deep, so that isn't settled.", "As the Fermi level rises through the gap, the defect's charge goes from +2 to +1, then 0. (+2/+1) lies 0.13 eV above the valence-band top and 2.07 eV below the conduction-band bottom. (+1/0) isn't settled, and came out 1.77 eV above the valence-band top and 0.44 eV below the conduction-band bottom. No negative state was found to be stable in the gap (but no starting structure put a second electron into the first one's distortion).", "Counting from the valence-band top, the study from r²SCAN's energies, in the same gap, has (+1/0) at 1.82 eV. That study's energy at a charge of 0 isn't plain r²SCAN's, whose self-interaction tends to spread a carrier. The trapped electron's energy is taken from its orbital, as calculated in the same structure without that carrier. Not all of that study's levels are settled.", "At a charge of +1, it has 3 O at 1.89 to 2.07 Å. At a charge of 0, with one unpaired electron and 77% of the atoms' spin on four Nb, it has 3 O at 1.89 to 2.09 Å. At a charge of +2, with one unpaired electron and 47% of the atoms' spin on one Cu, it has 3 O at 1.86 to 2.05 Å.", "At a charge of +2, HSE06 leaves a force of 0.9 eV/Å, net of any in the perfect cell, on an atom, so that state might gain up to some tenths of an eV by relaxing. At a charge of 0 a carrier has a wide orbital, which in so small a cell gains up to 0.12 eV too much by exchange with itself, so it may be bound that much less. With self-interaction taken out, the study in r²SCAN traps an electron 0.38 eV from the conduction-band bottom, at a charge of 0. Methods can differ by half an eV or more on such a carrier, even on one structure.", "Where Cu has a partly filled d or f shell, its levels are less sure, since its structures and spins are r²SCAN's, and a hybrid too can misplace such a shell. That near the valence-band top, and at so high a charge, (+2/+1) may not lie in the gap at all, given the error of the correction for the cell's size.", "In the study in r²SCAN, the last hole at a charge of +2 is bound hardly more deeply, if at all, than one that traps itself in the perfect crystal, which gains perhaps 0.29 eV with its self-interaction avoided. So it may belong or pass to the host, and that charge may not be stable."]}, "run_times": {"this_property": ["Our DFT code, r²SCAN single point (20 atoms, 36 k-points): 9 s on 4 vCPUs (AMD EPYC).", "Our DFT code, HSE06 single point with band energies (20 atoms, 75 k-points, bands at 5 k-points): 4.6 min on 16 vCPUs (AMD EPYC).", "Our DFT code, r²SCAN single point with band energies (20 atoms, 72 k-points, bands at 4 k-points): 12 s on 4 vCPUs (AMD EPYC).", "Our DFT code, r²SCAN DFPT Γ-point phonons, permittivity and Born charges with their ground state (20 atoms, 96 k-points, further k-points of its own for the field's response): 1.8 min on 16 vCPUs (AMD EPYC).", "pydefect, finite-size charge corrections, 20 runs: 2 to 3 s each on 4 vCPUs, summing to 52 s.", "Its runs, timed or not, include those on the perfect crystal, and the semilocal search for the defect's structures."]}}